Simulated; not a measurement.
{"formula": "Sc2Pd3Cu3", "space_group": "Pmmm", "property": "optical response and colour of a metal", "method": {"name": "r²SCAN", "program": "dft", "known_error": "In our tests on 21 metals, its reflectance near 633 nm missed the measured one by 4 percentage points in the median, but by 19 to 28 in copper, TiN and AuAl₂, and in an earlier test by 38 in VN."}, "notes": ["The spectrum is that of independent particles, without local fields or spin–orbit coupling. The free electrons' damping isn't calculated, but taken as 0.1 eV. The transitions between bands are smeared by 0.1 eV, and their lifetimes, which would smooth peaks and dips, are left out.", "A reflectance is a flat surface's at normal incidence, and the colour is that of its mirror reflection in daylight. They and ε are means over polarisations. The film is free-standing and has that mean ε, and the sunlight is AM1.5G. The sphere is far smaller than the wavelength, and a value for a range is a mean over photon energy. The dip is the lowest clear local minimum from 390 to 750 nm, and its place is only rough.", "r²SCAN puts the filled d bands of Cu too high, so any transitions from them begin too low, in a true metal by some tenths of an eV.", "The lowest plasmon is taken as the first energy at which ε₁ rises through zero with an ε₂ under 2, or under 5 if that zero is sharp. The strongest peak of energy loss can lie far higher. Over 8 eV ε₁ often grazes zero, so the plasmon can be many eV wide, and another zero could have counted. Its energy hasn't been tested against measurement."], "structure": {"cell": {"a": 3.954, "b": 3.991, "c": 7.519}, "sites": [["Sc", "2q", 0, 0, 0.2475], ["Pd", "1b", 0.5, 0, 0], ["Pd", "1e", 0, 0.5, 0], ["Pd", "1g", 0, 0.5, 0.5], ["Cu", "1d", 0.5, 0, 0.5], ["Cu", "2t", 0.5, 0.5, 0.2558]], "relaxed_in": "r²SCAN", "starting_structure": "a calculated one from the Alexandria database"}, "values": {"unscreened_plasma_energy_of_free_electrons_eV": 3.82, "least_unscreened_plasma_energy_over_polarisations_eV": 3.15, "polarisation_of_plasmon_and_onset": "along b", "lowest_plasmon_eV": 11.54, "interband_onset_eV": null, "reflectance_percent": {"450 nm": 54, "550 nm": 55, "633 nm": 52, "650 nm": 51}, "permittivity_at_633_nm": {"ε1": 6.2, "ε2": 22}, "dip_in_reflectance": {"wavelength_nm": 670, "reflectance_percent": 51}, "interband_ε2": {"0.5 eV": 51, "0.75 eV": 21, "1 eV": 26, "1.25 eV": 30, "1.5 eV": 25, "2 eV": 23, "3 eV": 16, "5 eV": 6.9}, "colour_CIELAB": {"L*": 79, "a*": -3, "b*": 0, "C*": 3}, "sunlight_absorbed_by_an_opaque_piece_percent": 43, "daylight_through_a_10_nm_film_percent": 19, "width_of_hyperbolic_range_eV": 0.0, "absorption_of_a_small_sphere_in_water_um2_per_um3": {"400 to 700 nm": 13, "700 to 1350 nm": 5.1}, "mean_interband_ε2_from_800_to_2500_nm": 28}, "ground_state": {"method": "r²SCAN", "program": "dft", "energy_above_hull_meV_per_atom": 90, "magnetic_order": "none"}, "notes_on_the_results": {"notes": ["The free electrons' plasma energy is 3.82 eV (3.2 along a, 4.3 along b and 4.0 along c). The plasmon is given for light polarised along b, where the crystal conducts best. That polarisation's ε₁ first rises through zero at 1.05 eV, but with an ε₂ of 27 that is too damped to count as a plasmon. The lowest zero that is sharp, or has little loss, is the plasmon at 11.54 eV.", "Up to 8 eV, the mean ε₂ of the transitions between bands has a local peak of 30 at 1.2 eV. For light polarised along b, the ε₂ of the transitions between bands is already over 1 at 0.3 eV, the lowest energy that is looked at, so no onset is given. A clear window, in which it stays under 1 just above the plasmon, is looked for only where the plasmon lies under 5 eV.", "At 633 nm, depending on the polarisation, it reflects 55% along a, 48% along b and 52% along c, a contrast of 7 points.", "The absorption of a small sphere of it in water has no strong, clear peak between 0.5 and 5 eV, but rises to 76 μm² per μm³ by 5 eV. The sphere's plasmon needs ε₁ near −3.5 and a small ε₂.", "From 1.30 eV to 1.60 eV, ε₁ is negative for one polarisation and positive for another, and that is the widest of several such stretches. But to count as hyperbolic it has to be larger in size than ε₂ in both, and no such range is 0.05 eV wide. Within that stretch it comes nearest at 1.48 eV, where ε is 5.6 + 30i along a, −0.75 + 22i along b and −1.2 + 28i along c."]}, "run_times": {"this_property": ["r²SCAN single point with independent-particle optics (8 atoms, 486 k-points, 130 bands, k·p interpolation between the k-points): 1.9 min on 4 vCPUs (AMD EPYC)."]}}